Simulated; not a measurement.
{"formula": "CaU2O6", "space_group": "Immm", "property": "refractive index and optical absorption", "method": {"name": "r²SCAN+U by independent particles, moved to HSE06's gap, without excitons, local fields, phonons or spin–orbit coupling", "program": "dft", "known_error": "We have no test on magnets, and in our tests on 54 other crystals with direct gaps over 1.2 eV, it missed the refractive index measured below the gap by 3% on average."}, "notes": ["Spin–orbit coupling, which is left out, splits a partly filled f shell, and may change the gap and this spectrum markedly.", "The onsets share the error of HSE06's gap. We have no test on such magnets, and in our tests on four magnetic dioxides of actinides HSE06 missed the measured gap by 0.3 eV on average.", "The remaining notes are on the crystal's structure and ground state.", "The ground state's moments on uranium are the spins alone, without the orbital moments that spin–orbit coupling brings. The real moments on uranium, and their order, may be quite different, or they may vanish.", "In our tests on UO₂, CeO₂ and CeF₃, the gap in r²SCAN+U was about 1 to 3 eV too narrow (against the measured gaps in Chen and Kaltsoyannis, J. Phys. Chem. C 126, 11426, 2022; Lukens et al., Chemical Science, 2023; and Itoh et al., Journal of Luminescence, 2009).", "With spin–orbit coupling a gap in r²SCAN+U is usually too narrow, so it needn't be nearer the real one than the gap without.", "r²SCAN+U can choose the wrong magnetic order, or give one to a crystal that really has none."], "caution": "Some of these results are doubtful; see the notes after them.", "values": {"refractive_index_at_long_wavelengths": 2.24, "electronic_permittivity": 5.03, "refractive_index_at_589_nm": 2.33, "refractive_index_at_589_nm_by_polarisation": {"along a": 2.19, "along b": 2.36, "along c": 2.44}, "birefringence_at_long_wavelengths": 0.228, "birefringence_at_589_nm": 0.245, "abbe_number": null, "onset_of_direct_absorption_at_1_per_μm_eV": 2.87, "onset_above_band_gap_eV": 0.32, "onset_of_direct_absorption_at_10_per_μm_eV": 3.01, "direct_absorption_at_589_nm_per_μm": 0, "efficiency_of_an_ideal_solar_cell_0.5_μm_thick_by_direct_absorption_percent": 6.9}, "structure": {"cell": {"a": 4.022, "b": 5.338, "c": 10.8}, "sites": [["Ca", "2a", 0, 0, 0], ["U", "4i", 0, 0, 0.3325], ["O", "4h", 0, 0.2335, 0.5], ["O", "8l", 0, 0.2589, 0.1771]], "relaxed_in": "r²SCAN+U (U = 1 eV on uranium)", "starting_structure": "a calculated one, made by putting other elements into a structure from the Materials Project or the Crystallography Open Database and relaxing it with the learned potential PET-OMat"}, "ground_state": {"method": "r²SCAN+U", "program": "dft", "energy_above_hull_meV_per_atom": 1, "magnetic_order": "antiferromagnetic"}, "notes_on_the_results": {"notes": ["Every transition is moved up by 1.35 eV, which makes the least direct gap 2.57 eV, as in HSE06. That is also its band gap, to within 0.02 eV.", "The transition across r²SCAN+U's least direct gap is weak: its Kane energy 2|p|²/m is 0.01 eV, as a mean over polarisations (0.04 along a, 0.00 along b and 0.00 along c). No transition at that point up to 3.0 eV higher has a mean Kane energy of 1 eV.", "Direct absorption that is under 1 per μm, but can still matter in a thick piece, begins at the least direct gap of 2.57 eV.", "Some polarisation reaches 1 per μm at 2.65 eV, and at 2.92 eV all of them do, a spread of 0.27 eV. By axis, it is first reached at 2.66 eV along a, 2.92 eV along b and 2.86 eV along c.", "Up to 10 eV, the mean ε₂, smoothed by 0.1 eV, has peaks of 0.96 at 3.0 eV, 6.0 at 5.5 eV and 4.0 at 9.7 eV.", "The mean index rises by 0.0962 from 656 to 486 nm, for an Abbe number of 13.9, which doesn't count, since the crystal absorbs at or near those wavelengths.", "Sunlight (AM1.5G) offers 5.5 mA/cm² above the band gap of 2.56 eV, of which a film 500 nm thick on a mirror, with no reflection at its front, absorbs 3.3. With only the radiative loss of a perfect absorber with that gap, a film's efficiency would be 6.9%. That is as uncertain as the absorption near the edge.", "The shift exceeds the gap that it corrects, so the strength of the absorption near the edge is uncertain. Where that absorption is strong, the index is uncertain too, even at long wavelengths. In a magnet one shift for all transitions is crude, and those within an ion's own shell, which colour many such crystals, are missing. With uranium, spin–orbit coupling could lower the edge by anything from almost nothing to about 1.2 eV, and no value from this spectrum is corrected for that. If p, d or f levels of uranium form a band edge, spin–orbit coupling mixes them, which can brighten a weak or forbidden transition, though not one that parity forbids, and can shrink the spread between polarisations. r²SCAN+U misplaces the f levels of uranium, so the transitions from or to them are unreliable.", "The order of its spins splits polarisations that the given structure makes alike, so the spread of the onsets is unsure, and the birefringence may owe something to that order."]}, "run_times": {"this_property": ["HSE06 single point with band energies, 2 runs (18 atoms, 30 k-points, bands at 5 k-points, spin-polarised): 4.3 to 5.0 min each on 16 vCPUs (AMD EPYC).", "PBEsol+U single point, 2 runs (18 atoms, 18 k-points, spin-polarised): 13 to 19 s each on 4 vCPUs (AMD EPYC).", "PBEsol+U search for the lowest filling of the orbitals (18 atoms, 18 k-points, spin-polarised, light settings): 57 s on 4 vCPUs (AMD EPYC).", "r²SCAN+U single point with independent-particle optics, 2 runs (18 atoms, 216 k-points, spin-polarised): 34 s (1 k-point for the optics, 82 empty bands) and 19 min (110 empty bands, k·p interpolation between the k-points) on 16 vCPUs (AMD EPYC).", "Together these used 7.8 vCPU-hours."]}}